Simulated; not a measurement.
{"material": "amorphous Ge₂₁In₁₉Te₆₀", "family": "selector and phase-change alloys", "design": {"base": "Te", "second": "In", "second_percent": 19, "third": "Ge", "third_percent": 21, "fourth": null, "fourth_percent": 0}, "nominal_atomic_percent": {"Ge": 21.0, "In": 19.0, "Te": 60.0}, "method": "One cell of this glass, which learned potentials quenched from the melt and DFT then relaxed. One cell's values scatter about the glass's. The melts were cooled under a load, which was chosen to bring six trial glasses near their measured densities. So fast a quench leaves more disorder than a real glass has, and the composition may really crystallise or unmix. VASP then calculated the cells in r²SCAN+rVV10 at one k-point, without spin. A cell counts as relaxed if no force is over 0.15 eV/Å. A learned potential proposes how the ions follow a strain or a field, and directions in which it slides are pinned. That can leave one cell's modulus a fifth too high. The moduli are Voigt's averages, an upper bound. Neighbours are counted within 0.4 Å of the sum of their covalent radii but not across four-membered rings, and their means are over the atoms. The mean bond length averages each kind of bond's median. The formation energy is from the elements' crystals and molecules, whose runs had their own cutoff and k-meshes, with no correction. The electrons' responses are plain r²SCAN's. The spectrum is of independent electrons on a finer mesh, with the empty bands raised by HSE06's shift. Tauc's line is fitted where α is 100,000 to 400,000 per cm. The index is at 1550 nm, from that spectrum alone. The index leaves out the defects' absorption, below the Tauc gap or under 0.25 eV in r²SCAN. A nearly gapless cell's index can be a fifth from the others'.", "check_against_measurements": {"summary": "Against measurements on chalcogenide films and glasses, this method's mean error, and its root-mean-square error in a change, were: density 3% low and 4% (32 cases, and 1 with no value); Young's modulus 14% low and 20% (32 cases); index 7% high and 11% (18 cases); dielectric constant κ 4% high and 24% (8 cases, and 2 with no value); Tauc gap 22% low and 29% (27 cases). Over amorphous materials of all sorts, they were 1% high and 2% for 50 bond lengths, and 1% high and 13% for 53 coordination numbers. Between like materials the Tauc gap did no better than predicting no change. There were too few cases to judge dielectric constant κ. No formation energy or thermal conductivity was compared.", "properties": {"density": {"bar": "met", "least_change_taken_as_resolved": "10%"}, "Young's modulus": {"bar": "missed, with an error in a change of 20%, against a bar of 13% and 44% for predicting no change", "least_change_taken_as_resolved": "22%"}, "refractive index": {"bar": "missed, with an error in a change of 11%, against a bar of 3.5% and 22% for predicting no change", "least_change_taken_as_resolved": "13%"}, "mean bond length": {"bar": "missed, with an error in a change of 2.7% among films, against a bar of 2% and 22% for predicting no change", "least_change_taken_as_resolved": "4%"}, "mean coordination number": {"bar": "missed, with an error in a change of 13% (15% among films), against a bar of 10% and 69% for predicting no change", "least_change_taken_as_resolved": "17%"}}, "failed": {"Tauc gap, between like materials": "an error in a change of 29%, against a bar of 9% and 24% for predicting no change"}}, "atoms_in_the_cell": {"Ge": 21, "In": 20, "Te": 61}, "density_g_per_cm3": 5.566, "youngs_modulus_gpa": 21.455, "mean_coordination": 3.02, "mean_bond_length_angstrom": 2.791, "formation_energy_ev_per_atom": -0.125, "static_dielectric_constant": 21.556, "refractive_index": 4.021, "tauc_gap_ev": 0.643, "bulk_modulus_gpa": 18.924, "shear_modulus_gpa": 8.182, "electronic_dielectric_constant": 13.103, "hse06_gap_between_levels_at_gamma_ev": 0.808, "failures": [], "structure_from_the_learned_potential": {"cubic_cell_side_angstrom": 15.0, "positions_angstrom": {"Ge": [[5.867, 9.987, 0.825], [1.041, 8.037, 11.895], [9.109, 1.92, 2.128], [3.23, 0.805, 14.669], [13.152, 8.737, 2.551], [13.276, 1.98, 8.683], [10.017, 8.277, 0.958], [6.029, 3.347, 10.083], [3.278, 10.034, 4.409], [11.938, 2.59, 5.724], [11.525, 13.882, 7.627], [6.44, 7.473, 12.029], [5.848, 10.548, 9.928], [5.142, 1.427, 1.111], [11.445, 11.65, 0.907], [14.782, 10.621, 3.041], [12.145, 0.398, 0.077], [5.706, 14.158, 10.699], [13.881, 6.506, 9.281], [11.037, 5.668, 6.744], [3.92, 11.221, 8.574]], "In": [[12.517, 4.652, 2.094], [4.262, 4.52, 13.949], [13.061, 5.955, 13.36], [3.203, 12.487, 1.269], [2.402, 3.328, 5.528], [7.677, 1.609, 13.211], [7.975, 11.398, 13.184], [0.332, 11.097, 8.074], [6.867, 4.12, 5.406], [8.851, 8.671, 9.653], [4.082, 0.86, 3.471], [0.519, 3.645, 11.642], [12.584, 13.821, 3.762], [9.3, 1.883, 8.4], [5.176, 1.489, 6.96], [1.858, 12.785, 11.938], [7.398, 10.935, 6.405], [0.407, 6.574, 5.475], [4.33, 6.107, 3.048], [13.401, 12.18, 11.912]], "Te": [[10.814, 8.409, 3.578], [3.122, 7.383, 5.293], [6.559, 3.431, 0.222], [8.291, 11.125, 0.934], [13.849, 8.136, 7.205], [6.997, 0.112, 8.495], [12.83, 11.511, 9.276], [0.161, 11.974, 5.308], [5.291, 10.517, 12.485], [12.926, 3.354, 12.474], [14.947, 4.053, 6.472], [13.965, 12.618, 1.544], [11.296, 0.682, 10.021], [1.76, 14.91, 1.714], [0.577, 1.207, 10.135], [11.197, 12.81, 13.487], [14.639, 6.565, 2.693], [10.22, 8.317, 7.257], [10.474, 14.539, 2.043], [0.687, 6.577, 14.171], [5.45, 13.128, 2.961], [1.308, 5.686, 9.888], [8.905, 6.3, 11.764], [8.09, 14.018, 11.978], [8.869, 12.478, 4.61], [12.459, 9.251, 0.04], [13.902, 1.217, 4.33], [2.32, 9.2, 8.553], [11.818, 4.956, 9.207], [2.353, 13.222, 9.197], [13.313, 8.03, 11.348], [14.001, 14.807, 7.088], [10.863, 5.746, 0.126], [1.87, 3.061, 14.14], [2.723, 0.489, 5.964], [4.717, 5.418, 11.369], [9.712, 9.307, 12.24], [3.944, 7.011, 0.291], [4.047, 13.438, 13.577], [10.466, 3.783, 3.778], [8.634, 4.585, 7.591], [0.47, 10.754, 13.196], [2.018, 9.939, 1.79], [5.657, 9.248, 3.413], [14.839, 14.784, 12.405], [10.205, 2.212, 14.599], [8.518, 3.44, 11.195], [7.079, 5.657, 3.177], [4.917, 1.508, 11.749], [8.142, 11.56, 9.118], [10.119, 0.657, 5.929], [7.872, 8.281, 5.641], [2.734, 3.739, 2.811], [6.722, 7.518, 0.053], [11.464, 11.857, 5.405], [6.812, 14.434, 0.896], [4.536, 4.277, 7.139], [6.101, 8.062, 9.165], [4.818, 12.082, 6.302], [6.773, 1.42, 4.622], [13.872, 2.28, 1.536]]}}, "structure_relaxed_by_dft": {"cubic_cell_side_angstrom": 15.129, "positions_angstrom": {"Ge": [[5.86, 10.246, 0.988], [1.081, 8.005, 11.954], [9.148, 1.99, 2.146], [3.299, 0.765, 14.669], [13.291, 8.857, 2.628], [13.392, 2.003, 8.775], [10.153, 8.366, 0.912], [6.161, 3.222, 10.075], [3.216, 10.099, 4.515], [11.971, 2.657, 5.774], [11.491, 13.937, 7.642], [6.387, 7.37, 12.058], [5.884, 10.571, 10.03], [5.131, 1.544, 1.033], [11.598, 11.756, 1.013], [14.926, 10.779, 3.19], [12.165, 0.559, 0.053], [5.859, 14.218, 10.739], [13.981, 6.512, 9.371], [11.177, 5.651, 6.791], [3.953, 11.263, 8.654]], "In": [[12.689, 4.72, 2.143], [4.234, 4.626, 13.986], [13.221, 5.998, 13.442], [3.525, 12.472, 1.185], [2.37, 3.301, 5.673], [7.623, 1.548, 13.343], [8.075, 11.449, 13.28], [0.371, 11.466, 8.2], [6.878, 4.188, 5.416], [9.0, 8.879, 9.705], [4.057, 0.98, 3.4], [0.501, 3.624, 11.737], [12.621, 14.02, 3.746], [9.456, 1.893, 8.405], [5.227, 1.386, 6.941], [1.924, 12.829, 12.091], [7.48, 11.036, 6.42], [0.412, 6.585, 5.56], [4.252, 6.002, 3.042], [13.534, 12.27, 12.054]], "Te": [[10.91, 8.529, 3.556], [3.138, 7.393, 5.278], [6.536, 3.572, 0.117], [8.327, 11.289, 0.93], [14.019, 8.175, 7.332], [7.124, 0.143, 8.555], [12.965, 11.606, 9.411], [0.071, 12.262, 5.413], [5.353, 10.564, 12.587], [13.0, 3.402, 12.526], [15.04, 4.077, 6.621], [14.135, 12.75, 1.612], [11.422, 0.737, 10.104], [1.93, 14.884, 1.605], [0.565, 1.174, 10.214], [11.337, 12.843, 13.68], [14.778, 6.636, 2.766], [10.4, 8.392, 7.313], [10.505, 14.712, 2.021], [0.733, 6.533, 14.256], [5.656, 13.347, 2.953], [1.295, 5.698, 9.97], [8.815, 6.116, 12.071], [8.251, 14.086, 12.04], [8.916, 12.494, 4.551], [12.632, 9.379, 0.111], [14.004, 1.251, 4.417], [2.199, 9.354, 8.522], [11.896, 4.971, 9.283], [2.483, 13.33, 9.345], [13.459, 8.092, 11.434], [13.988, 14.906, 7.152], [11.068, 5.83, 0.141], [1.886, 3.052, 14.216], [2.737, 0.455, 5.954], [4.689, 5.304, 11.318], [9.638, 9.166, 12.402], [3.956, 7.103, 0.318], [4.195, 13.531, 13.583], [10.572, 3.855, 3.764], [8.715, 4.59, 7.605], [0.491, 10.801, 13.31], [2.034, 10.066, 1.919], [5.688, 9.572, 3.568], [15.026, 14.861, 12.5], [10.138, 2.327, 14.72], [8.622, 3.332, 11.307], [7.026, 5.818, 3.216], [4.974, 1.442, 11.764], [8.166, 11.656, 9.19], [10.188, 0.647, 5.923], [8.015, 8.337, 5.85], [2.565, 3.727, 2.911], [6.667, 7.795, 0.147], [11.556, 11.993, 5.377], [6.899, 14.75, 0.858], [4.574, 4.19, 7.248], [6.284, 8.051, 9.305], [4.886, 12.198, 6.428], [6.779, 1.493, 4.574], [13.956, 2.288, 1.589]]}}, "run_times": ["melt and quench on a learned NEP in LAMMPS, and an anneal on PET-MAD-S 1.6, 6 runs (98 to 102 atoms): 1,149 to 1,501 s each on 4 vCPUs (AMD EPYC).", "r²SCAN+rVV10 relaxation in VASP, 6 runs (98 to 102 atoms): 688 to 1,248 s each on 16 vCPUs (AMD EPYC).", "r²SCAN response to a field in VASP, 4 runs (98 to 102 atoms): 1,541 to 4,514 s each on 16 vCPUs (AMD EPYC, Intel Xeon).", "r²SCAN+rVV10 force constants in VASP, 4 runs (98 to 102 atoms): 732 to 1,401 s each on 16 vCPUs (AMD EPYC).", "r²SCAN+rVV10 elastic constants in VASP, 6 runs (98 to 102 atoms): 942 to 1,677 s each on 16 vCPUs (AMD EPYC, Intel Xeon).", "HSE06 levels in VASP, 4 runs (98 to 102 atoms): 149 to 462 s each on 16 vCPUs (AMD EPYC, Intel Xeon).", "r²SCAN optical spectrum in VASP, 4 runs (98 to 102 atoms): 541 to 654 s each on 16 vCPUs (AMD EPYC)."]}